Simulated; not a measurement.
{"formula": "Sn4GeTe4Se", "space_group": "R3m", "property": "Seebeck coefficient against doping and temperature", "of": {"carriers": "electrons"}, "method": {"name": "Boltzmann equation at a constant relaxation time, on r²SCAN's bands with spin–orbit coupling and without rVV10", "program": "The DFT code and BoltzTraP2 26.3.1", "known_error": "In our tests on six undoped semimetals at 300 K, it had the wrong sign in four, and missed the measured coefficients by 9 to 177 μV/K. In later tests with the DFT code on ScAs and WSi₂, whose bands overlap by over 1 eV, it had the right signs, and missed their small coefficients by up to 7 μV/K. In our tests on 18 doped crystals with gaps under 1 eV in r²SCAN, it missed 76 measured coefficients by 24 μV/K in the median, and nine in ten by under 100. Our checks add no k-points between the lines that a note describes, so a value can occasionally be off by several times what they show, above all where many bands cross near an edge, as in a supercell."}, "notes": ["Each mass is that of one parabolic band with as many electrons and the same conductivity or Seebeck coefficient. Those are of the electrons alone, and count the undoped crystal's own among them.", "The values without an axis are for grains of all orientations side by side.", "While one sign of carrier conducts, the coefficient depends on how the relaxation time changes with energy, and not on its length. The second set of values has scattering in proportion to the density of states, which in doped crystals missed measurements by more, nearly always falling short, and sometimes had the wrong sign.", "Doping only moves the Fermi level in the static crystal's bands, which is crude at 10²¹ per cm³. Phonon drag and polarons are left out, and whether the crystal can be so doped or so heated isn't calculated.", "The remaining notes are on the crystal's structure and ground state.", "The ground state's two gaps alone don't show whether spin–orbit coupling has inverted the bands.", "With spin–orbit coupling a gap in r²SCAN+rVV10 is usually too narrow, unless the bands are inverted, so it needn't be nearer the real one than the gap without."], "caution": "Some of these results are doubtful; see the notes after them.", "structure": {"cell": {"a": 4.357, "c": 54.724}, "sites": [["Sn", "3a", 0, 0, 0], ["Sn", "3a", 0, 0, 0.1933], ["Sn", "3a", 0, 0, 0.4033], ["Sn", "3a", 0, 0, 0.5966], ["Ge", "3a", 0, 0, 0.8021], ["Te", "3a", 0, 0, 0.1089], ["Te", "3a", 0, 0, 0.3023], ["Te", "3a", 0, 0, 0.7056], ["Te", "3a", 0, 0, 0.899], ["Se", "3a", 0, 0, 0.501]], "relaxed_in": "r²SCAN+rVV10", "starting_structure": "a calculated one from the Materials Project"}, "values": {"net_doping_per_cm3": [1e+18, 1e+19, 1e+20, 1e+21], "seebeck_coefficient_microvolt_per_K": {"300 K": [-184, -203, -103, -46], "600 K": [-66, -187, -184, -92], "900 K": [-26, -76, -223, -132]}, "seebeck_coefficient_with_scattering_by_density_of_states_microvolt_per_K": {"300 K": [-78, -110, -25, -10], "600 K": [55, -14, -62, -16], "900 K": [56, 43, -50, -31]}, "seebeck_coefficient_by_axis_microvolt_per_K": {"a": {"300 K": [-119, -211, -108, -46], "600 K": [-15, -153, -189, -90], "900 K": [4, -44, -217, -130]}, "c": {"300 K": [-306, -192, -93, -45], "600 K": [-222, -263, -176, -94], "900 K": [-116, -162, -234, -138]}}, "conductivity_over_relaxation_time_1e18_per_ohm_m_s": {"300 K": [0.29, 1.5, 12, 79], "600 K": [1.6, 2.0, 11, 77], "900 K": [4.6, 4.7, 10, 73]}, "conductivity_over_relaxation_time_by_axis_1e18_per_ohm_m_s": {"a": {"300 K": [0.28, 1.3, 12, 81], "600 K": [1.9, 2.1, 11, 78], "900 K": [5.2, 5.2, 10, 73]}, "c": {"300 K": [0.3, 1.9, 13, 76], "600 K": [1.2, 1.9, 11, 75], "900 K": [3.5, 3.8, 10, 73]}}, "undoped_seebeck_coefficient_microvolt_per_K": {"300 K": -27, "600 K": -47, "900 K": -21}, "undoped_seebeck_coefficient_with_scattering_by_density_of_states_microvolt_per_K": {"300 K": 57, "600 K": 62, "900 K": 57}, "undoped_seebeck_coefficient_by_axis_microvolt_per_K": {"a": {"300 K": 57, "600 K": 3, "900 K": 10}, "c": {"300 K": -282, "600 K": -210, "900 K": -110}}, "undoped_conductivity_over_relaxation_time_1e18_per_ohm_m_s": {"300 K": 0.24, "600 K": 1.6, "900 K": 4.6}, "undoped_conductivity_over_relaxation_time_by_axis_1e18_per_ohm_m_s": {"a": {"300 K": 0.27, "600 K": 1.9, "900 K": 5.2}, "c": {"300 K": 0.18, "600 K": 1.1, "900 K": 3.5}}, "undoped_carriers_of_each_sign_per_cm3": {"300 K": 7.4e+17, "600 K": 6.6e+18, "900 K": 2.2e+19}, "fermi_level_above_the_conduction_band_bottom_eV": {"300 K": [-0.04, 0.02, 0.13, 0.34], "600 K": [-0.07, -0.03, 0.09, 0.32], "900 K": [-0.09, -0.08, 0.04, 0.3]}, "conductivity_mass_in_electron_masses": {"300 K": [0.18, 0.19, 0.23, 0.35], "600 K": [0.23, 0.23, 0.26, 0.37], "900 K": [0.28, 0.29, 0.3, 0.38]}, "seebeck_mass_in_electron_masses": {"300 K": [0.41, 0.47, 0.8, 1.5], "600 K": [0.73, 0.75, 0.92, 1.6], "900 K": [1.0, 1.1, 1.1, 1.7]}, "highest_power_factor_over_relaxation_time_1e10_W_per_m_K2_s": {"300 K": 17, "600 K": 64, "900 K": 130}, "doping_at_that_power_factor_per_cm3": {"300 K": 8e+20, "600 K": 1e+21, "900 K": 1e+21}, "seebeck_coefficient_at_that_power_factor_microvolt_per_K": {"300 K": -50, "600 K": -92, "900 K": -132}, "with_a_coefficient_of_at_least_100_microvolt_per_K": {"highest_power_factor_over_relaxation_time_1e10_W_per_m_K2_s": {"300 K": 13, "600 K": 60}, "doping_at_that_power_factor_per_cm3": {"300 K": 1e+20, "600 K": 7e+20}, "seebeck_coefficient_at_that_power_factor_microvolt_per_K": {"300 K": -104, "600 K": -100}}, "gap_of_these_bands_eV": 0.11}, "ground_state": {"method": "r²SCAN+rVV10", "program": "dft", "energy_above_hull_meV_per_atom": 28, "magnetic_order": "none"}, "notes_on_the_results": {"notes": ["The undoped crystal's own electrons and holes change the coefficient by 10 μV/K or more up to 10¹⁸ per cm³ at 300 K, up to 10¹⁹ at 600 K and up to 10²⁰ at 900 K, and the second set's often at heavier doping and lower temperature too. Those values hang on the gap, and on giving electrons and holes the same relaxation time. r²SCAN usually makes a gap too narrow. HSE06 gives these bands a gap of 0.17 eV.", "The bands have a gap of 0.11 eV, against a gap of 0.27 eV without spin–orbit coupling. A narrow gap or an overlap can change much with the method, and these results with it.", "The sums count the calculated bands' states within 1.2 eV of the band edges, with BoltzTraP2's limit on the Fermi function's argument (fd._FD_XMAX) set to 60. For the second set, our script finds the mean squared velocity at each energy in bins of 0.005 meV, on up to eight randomly shifted k-meshes.", "BoltzTraP2 interpolated the bands from 2,934 k-points that symmetry leaves distinct, and misses further points near the edges by about 2 meV. The crystal's lattice planes lie up to 18.2 Å apart, so each k-point near a band edge was put on a line of 16 across the zone, at right angles to those planes. As a check, the sums were repeated with lines of half as many, and with a Fourier series that is smoother from one line to the next, and on a coarser mesh of the interpolated bands, each time with other random shifts. That changes the given tables of Seebeck coefficients and conductivities by 5% or less, with a coefficient's size taken as at least 86 μV/K and at most 500.", "The undoped values hang on the gap, and the coefficient above all on the assumption that electrons and holes have the same relaxation time. At 300, 600 and 900 K the two sets disagree even in its sign, so the bands alone don't settle it.", "The highest power factor is sought among the dopings of 10¹⁷ to 10²¹ per cm³ that give the coefficient the carriers' own sign, and leave the Fermi level within 0.5 eV of the gap. At 600 and 900 K it is still rising at one of those limits. At 300 and 600 K its coefficient is under 100 μV/K in size, so the carriers' own conduction of heat would leave a poor thermoelectric.", "The remaining notes are on the crystal's structure and ground state.", "In r²SCAN+rVV10, a gap as narrow as this crystal's is often half the real one, or less."]}, "run_times": {"this_property": ["r²SCAN single point, 2 runs (10 atoms): 11 s (49 k-points) and 20 s (169 k-points) on 4 vCPUs (AMD EPYC).", "r²SCAN single point with band energies, 4 runs (10 atoms, 100 k-points): from 19 s (bands at 12 k-points) to 38 s (bands at 56 k-points) on 4 vCPUs (AMD EPYC), summing to 1.9 min.", "r²SCAN+SOC single point with band energies, 4 runs (10 atoms, 100 k-points): from 20 s (bands at 21 k-points) to 1.8 min (bands at 248 k-points) on 16 vCPUs, summing to 4.4 min.", "r²SCAN+SOC single point with band energies, 10 runs (10 atoms, 100 k-points): from 2.3 min to 14 min (both of those: bands at 247 k-points) on 16 vCPUs (Intel Xeon), summing to 61 min.", "BoltzTraP2, band interpolation and Boltzmann transport, 4 runs (10 atoms, 20 bands): from 60 s (1,478 irreducible k-points) to 2.6 min (2,934 irreducible k-points) on 4 vCPUs (AMD EPYC), summing to 6.8 min.", "Together these used 18 vCPU-hours."]}}